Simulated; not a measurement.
{"material": "amorphous SiO₂/largely crystalline HfO₂ with an oxide layer of Ta", "family": "dipole layers between amorphous silica and largely crystalline hafnia", "design": {"dopant": "Ta", "codopant": null, "share": 50}, "added_cations_1e14_per_cm2": {"Ta": 7.26}, "method": "Learned potentials made this structure. NEP89 quenched the two films, and PET-MAD relaxed them, and then, with every mass set to 25 u, melted the middle of the stack at 5000 K, held it at 3200 K for 4.5 ps, cooled it to 1400 K in 9 ps and then to 100 K, and relaxed it. r²SCAN at 500 eV (PAW, Γ point, dipole correction) then relaxed it for up to 12 steps, towards 0.12 eV/Å. Atoms tagged 0 stayed where the potentials put them, and those tagged 2 moved as one body. The undoped stacks' and crystalline oxides' values were calculated beforehand in the DFT code, with the same PAW files. A threshold shift is the vacuum step of a blank, which is the same stack with a layer of HfO₂, less this stack's.", "check_against_measurements": "This method missed its check: for six elements, differences between mean shifts were 0.32 V off, where 0.25 was allowed and predicting no change gives 0.44. That supports a large change's direction, and not its size. The other quantities are unchecked.", "limits": "There is no silicon channel, gate metal or fixed charge, and the layer was put at the interface by hand. The potentials have no explicit long-range electrostatics. PET-MAD's energies favour large dipoles more than r²SCAN's do, so it probably exaggerates differences between layers. The slab's free faces can set its gap. The melt's height is fixed by an assumed volume for each oxide, which the added thickness mostly repeats.", "note": "This is one small glass. Its step scatters from glass to glass by 0.6 to 1.2 V, depending on the layer, so only the mean of many is a prediction. A state's shares are as the DFT code divides it among the atoms, and another division would give other shares.", "zero_of_the_shifts": "The blank only adds HfO₂ to HfO₂, which should shift nothing, yet its vacuum step lies 0.26 ± 0.05 V from that of the stack with no layer, for an unknown cause. So the zero of these shifts is unsure by about that much, and those from the blank were mostly more negative than the measured ones. This layer's mean shift is negative from the blank and positive from the stack with no layer, so the calculation doesn't show which way it moves a threshold.", "threshold_shift_of_all_cells_V": {"mean": -0.119, "standard_error": 0.067, "cells": 127, "mean_from_the_stack_with_no_layer": 0.142}, "r2SCAN": {"vacuum_step_hafnia_less_silica_eV": -2.104, "slab_gap_eV": 3.039, "highest_filled_state_shares": {"O": 0.96, "Si": 0.03, "Hf": 0.0, "Ta": 0.0}, "lowest_empty_state_shares": {"O": 0.34, "Si": 0.0, "Hf": 0.04, "Ta": 0.62}, "threshold_shift_V": 0.486, "largest_force_left_eV_per_angstrom": 0.1, "dopants": {"Ta": {"effective_coordination_number": 5.23, "oxygen_bond_angstrom": 1.959, "share_of_its_oxygens_on_Si": 0.22, "share_of_its_oxygens_on_Hf": 0.69}}, "Si_O_Si_bridges": 42, "oxygens_on_one_Si": 12, "O_O_bonds": 0}, "structure_from_the_learned_potentials": {"cell_angstrom": [10.5, 10.5, 30.0], "elements": "O O O O O O Si Si O Si Si O Si Si O O O Si O O O O O Si O Si O O O O O O Si O O Si Si Si O Si O O O O Si O O O Si O O Si Si Si O Si O O O Si O Si O O O Si O O O Si O O O Hf O Hf O O Hf O O O O O Hf Hf O O O O O O Hf O Hf O O O O Hf O O O O O O Hf Hf Hf Hf O O Hf O O O Hf Hf O O O Hf O O O Hf Hf Hf O Hf O O O Hf Hf O O Hf O O O O O Hf O Ta O Ta Ta O O Ta O Ta O Ta O O O Ta O Ta O O O O O O O O O O", "tags": "0100101101011100000011111000011001011101100101010000111000100011111111112112211222121222121121121111222111121211222221222121222221211211121121111111111111111111111111111111", "positions_angstrom": [[6.141, 8.973, 7.441], [3.546, 3.305, 13.61], [9.391, 1.949, 9.201], [10.166, 5.298, 6.395], [1.064, 8.066, 10.16], [6.963, 2.756, 8.554], [8.339, 3.18, 9.316], [1.604, 9.033, 11.397], [1.742, 6.793, 5.623], [4.49, 8.626, 10.592], [8.683, 5.002, 7.001], [0.477, 9.331, 12.544], [4.875, 2.309, 13.417], [4.551, 7.332, 14.092], [5.403, 3.307, 6.596], [3.148, 7.397, 7.8], [1.824, 9.548, 8.124], [3.17, 6.574, 6.395], [3.683, 3.306, 8.574], [4.172, 9.455, 9.19], [5.849, 9.178, 11.338], [1.657, 9.999, 15.796], [6.126, 2.885, 12.596], [3.141, 3.805, 10.075], [4.88, 7.116, 10.24], [0.199, 6.823, 6.145], [8.494, 9.266, 6.717], [4.538, 7.1, 5.667], [6.724, 8.22, 5.146], [2.85, 2.466, 10.881], [1.564, 1.426, 12.99], [7.877, 6.436, 6.78], [0.592, 8.653, 8.711], [1.784, 4.76, 10.254], [10.077, 9.801, 9.194], [9.043, 0.42, 9.64], [1.882, 6.248, 13.95], [6.88, 8.449, 12.394], [7.638, 0.006, 8.955], [8.192, 5.815, 11.56], [3.667, 8.703, 14.18], [3.407, 5.007, 6.647], [8.854, 4.558, 8.575], [7.994, 4.781, 12.824], [5.357, 8.448, 6.084], [6.967, 5.528, 10.51], [4.016, 9.436, 6.426], [3.179, 8.483, 11.582], [8.147, 7.855, 5.935], [7.968, 3.675, 6.316], [6.979, 1.038, 6.608], [7.304, 10.127, 7.429], [2.685, 1.185, 11.827], [5.431, 5.645, 10.054], [8.917, 0.37, 11.212], [4.506, 4.257, 7.562], [0.11, 7.644, 7.547], [5.345, 5.358, 8.476], [8.012, 7.4, 11.85], [3.329, 9.028, 7.875], [9.567, 7.525, 5.167], [6.842, 2.643, 6.944], [8.059, 3.207, 10.879], [0.677, 3.828, 12.43], [5.885, 7.461, 13.249], [7.741, 3.177, 12.465], [4.397, 4.602, 10.752], [3.489, 6.208, 13.689], [9.717, 5.573, 10.983], [0.713, 5.142, 11.459], [1.39, 7.41, 14.984], [2.088, 0.033, 10.892], [10.376, 3.57, 24.852], [9.333, 0.139, 13.06], [6.593, 7.796, 17.824], [10.374, 10.261, 23.327], [5.125, 9.142, 23.04], [4.53, 7.657, 19.404], [7.023, 9.248, 19.172], [5.124, 6.42, 22.84], [5.125, 3.891, 23.03], [6.872, 3.571, 24.85], [9.788, 5.116, 17.259], [8.624, 9.146, 23.034], [5.146, 1.252, 20.717], [6.874, 5.009, 23.32], [10.377, 6.377, 24.792], [10.372, 1.127, 24.804], [6.583, 5.356, 17.059], [1.623, 9.141, 23.035], [10.256, 5.252, 21.198], [1.932, 10.376, 18.717], [1.624, 7.668, 24.424], [2.059, 8.245, 20.155], [3.408, 4.056, 19.065], [8.625, 3.896, 23.038], [5.341, 5.111, 19.239], [5.338, 10.145, 15.631], [9.598, 2.814, 19.915], [5.557, 1.374, 16.691], [5.132, 1.17, 22.843], [8.624, 6.423, 22.838], [3.371, 8.817, 24.854], [0.822, 7.774, 17.892], [3.389, 5.514, 21.06], [5.161, 10.422, 19.043], [5.322, 6.409, 20.818], [1.624, 2.422, 24.429], [8.584, 6.481, 20.723], [5.124, 7.67, 24.427], [6.889, 7.805, 20.666], [10.197, 2.078, 17.43], [10.376, 5.007, 23.321], [3.375, 6.374, 24.796], [1.629, 6.418, 22.838], [10.373, 8.818, 24.851], [3.374, 10.255, 23.326], [8.337, 6.492, 17.396], [6.874, 6.377, 24.795], [6.875, 8.819, 24.853], [8.625, 1.175, 22.843], [0.056, 9.17, 19.501], [1.626, 3.889, 23.034], [6.812, 2.512, 20.016], [3.376, 3.568, 24.851], [3.375, 5.007, 23.321], [8.624, 7.673, 24.422], [5.126, 2.423, 24.425], [3.377, 1.126, 24.795], [8.725, 1.287, 20.745], [1.62, 1.168, 22.846], [5.003, 7.035, 15.634], [10.35, 10.102, 17.38], [6.875, 10.261, 23.328], [0.073, 3.821, 18.52], [10.294, 7.701, 20.863], [7.508, 2.491, 17.268], [8.625, 2.423, 24.429], [6.933, 0.074, 21.099], [10.259, 10.463, 21.093], [6.879, 1.128, 24.803], [3.912, 2.706, 20.432], [3.681, 10.244, 21.065], [1.426, 6.366, 20.78], [1.969, 2.75, 18.167], [1.711, 3.148, 13.902], [9.178, 7.781, 16.038], [0.414, 8.399, 16.261], [3.418, 9.323, 19.388], [8.705, 0.012, 19.125], [6.922, 5.294, 21.313], [3.633, 9.586, 15.828], [4.136, 1.046, 12.641], [1.478, 1.154, 17.093], [8.108, 5.16, 19.122], [8.772, 0.783, 16.982], [3.552, 5.48, 17.522], [7.082, 10.496, 17.285], [5.423, 2.148, 14.935], [6.76, 3.767, 18.548], [7.724, 9.517, 13.249], [5.006, 6.609, 17.45], [8.643, 2.097, 13.234], [3.472, 0.926, 16.751], [1.55, 4.979, 19.306], [1.37, 2.197, 15.509], [8.823, 7.877, 18.931], [3.681, 8.527, 17.377], [1.491, 4.879, 14.706], [1.219, 6.338, 12.474], [5.033, 2.99, 17.946], [9.116, 0.431, 15.251]]}, "structure_after_r2SCAN": {"cell_angstrom": [10.5, 10.5, 30.0], "elements": "O O O O O O Si Si O Si Si O Si Si O O O Si O O O O O Si O Si O O O O O O Si O O Si Si Si O Si O O O O Si O O O Si O O Si Si Si O Si O O O Si O Si O O O Si O O O Si O O O Hf O Hf O O Hf O O O O O Hf Hf O O O O O O Hf O Hf O O O O Hf O O O O O O Hf Hf Hf Hf O O Hf O O O Hf Hf O O O Hf O O O Hf Hf Hf O Hf O O O Hf Hf O O Hf O O O O O Hf O Ta O Ta Ta O O Ta O Ta O Ta O O O Ta O Ta O O O O O O O O O O", "tags": "0100101101011100000011111000011001011101100101010000111000100011111111112112211222121222121121121111222111121211222221222121222221211211121121111111111111111111111111111111", "positions_angstrom": [[6.141, 8.973, 7.441], [3.573, 3.368, 13.535], [9.391, 1.949, 9.201], [10.166, 5.298, 6.395], [1.064, 8.081, 10.171], [6.963, 2.756, 8.554], [8.344, 3.181, 9.306], [1.599, 9.06, 11.401], [1.742, 6.793, 5.623], [4.483, 8.63, 10.598], [8.683, 5.002, 7.001], [0.482, 9.363, 12.561], [4.889, 2.349, 13.351], [4.568, 7.497, 14.159], [5.403, 3.307, 6.596], [3.148, 7.397, 7.8], [1.824, 9.548, 8.124], [3.17, 6.574, 6.395], [3.683, 3.306, 8.574], [4.172, 9.455, 9.19], [5.834, 9.158, 11.384], [1.947, 9.972, 15.98], [6.152, 2.906, 12.547], [3.135, 3.827, 10.064], [4.856, 7.114, 10.256], [0.199, 6.823, 6.145], [8.494, 9.266, 6.717], [4.538, 7.1, 5.667], [6.724, 8.22, 5.146], [2.802, 2.492, 10.858], [1.59, 1.458, 13.004], [7.877, 6.436, 6.78], [0.592, 8.653, 8.711], [1.795, 4.803, 10.28], [10.077, 9.801, 9.194], [9.044, 0.42, 9.637], [1.938, 6.273, 14.02], [6.89, 8.471, 12.438], [7.638, 0.006, 8.955], [8.2, 5.84, 11.575], [3.772, 8.92, 14.17], [3.407, 5.007, 6.647], [8.854, 4.558, 8.575], [8.004, 4.8, 12.838], [5.357, 8.448, 6.084], [6.966, 5.56, 10.534], [4.016, 9.436, 6.426], [3.173, 8.515, 11.595], [8.147, 7.855, 5.935], [7.968, 3.675, 6.316], [6.979, 1.038, 6.608], [7.304, 10.127, 7.429], [2.679, 1.214, 11.805], [5.432, 5.652, 10.055], [8.924, 0.371, 11.216], [4.506, 4.257, 7.562], [0.11, 7.644, 7.547], [5.345, 5.358, 8.476], [8.012, 7.42, 11.892], [3.329, 9.028, 7.875], [9.567, 7.525, 5.167], [6.842, 2.643, 6.944], [8.097, 3.252, 10.873], [0.702, 3.862, 12.473], [5.945, 7.502, 13.378], [7.764, 3.206, 12.45], [4.403, 4.596, 10.751], [3.555, 6.315, 13.822], [9.745, 5.619, 11.04], [0.744, 5.178, 11.5], [1.462, 7.444, 15.049], [2.067, 0.06, 10.887], [10.597, 3.669, 25.016], [9.336, 0.174, 13.062], [6.767, 7.954, 17.948], [10.596, 10.359, 23.491], [5.346, 9.241, 23.203], [4.703, 7.659, 19.556], [7.234, 9.338, 19.325], [5.345, 6.519, 23.004], [5.346, 3.989, 23.194], [7.094, 3.67, 25.013], [9.967, 5.234, 17.463], [8.846, 9.244, 23.198], [5.355, 1.291, 20.877], [7.096, 5.108, 23.484], [10.598, 6.475, 24.956], [10.594, 1.226, 24.968], [6.669, 5.568, 17.154], [1.845, 9.239, 23.199], [10.462, 5.327, 21.348], [2.09, 10.441, 18.881], [1.845, 7.767, 24.588], [2.27, 8.285, 20.332], [3.614, 4.063, 19.103], [8.847, 3.994, 23.202], [5.51, 5.114, 19.408], [5.604, 10.216, 15.727], [9.814, 2.871, 20.003], [5.729, 1.519, 16.653], [5.354, 1.268, 23.007], [8.846, 6.521, 23.001], [3.593, 8.915, 25.018], [1.023, 7.871, 18.025], [3.595, 5.596, 21.282], [5.364, 10.402, 19.291], [5.518, 6.431, 20.969], [1.846, 2.52, 24.592], [8.784, 6.552, 20.86], [5.345, 7.768, 24.59], [7.077, 7.862, 20.796], [10.415, 2.169, 17.481], [10.598, 5.106, 23.484], [3.596, 6.472, 24.96], [1.85, 6.516, 23.002], [10.594, 8.916, 25.015], [3.596, 10.353, 23.49], [8.473, 6.599, 17.526], [7.095, 6.476, 24.959], [7.096, 8.917, 25.016], [8.847, 1.274, 23.007], [0.252, 9.225, 19.646], [1.848, 3.987, 23.198], [7.001, 2.558, 20.043], [3.597, 3.666, 25.015], [3.597, 5.105, 23.485], [8.845, 7.771, 24.586], [5.347, 2.522, 24.589], [3.598, 1.224, 24.959], [8.966, 1.345, 20.881], [1.842, 1.267, 23.01], [4.886, 7.466, 15.794], [10.536, 10.215, 17.389], [7.096, 10.359, 23.492], [0.3, 3.872, 18.611], [10.509, 7.766, 20.997], [7.691, 2.663, 17.278], [8.846, 2.521, 24.593], [7.178, 0.182, 21.261], [10.472, 10.535, 21.251], [7.1, 1.227, 24.967], [4.153, 2.747, 20.483], [3.845, 10.354, 21.25], [1.651, 6.402, 20.937], [2.194, 2.795, 18.208], [1.765, 3.169, 13.914], [9.33, 7.898, 16.209], [0.596, 8.464, 16.385], [3.579, 9.402, 19.563], [8.956, 0.066, 19.254], [7.145, 5.36, 21.477], [3.933, 9.558, 15.943], [4.153, 1.093, 12.579], [1.694, 1.176, 17.149], [8.207, 5.266, 19.238], [8.936, 0.912, 17.069], [3.768, 5.581, 17.631], [7.238, 10.701, 17.493], [5.409, 2.193, 14.882], [6.921, 3.854, 18.639], [7.732, 9.562, 13.275], [5.115, 6.817, 17.626], [8.658, 2.126, 13.23], [3.716, 0.913, 16.882], [1.783, 5.002, 19.451], [1.592, 2.154, 15.546], [9.014, 7.939, 19.083], [3.868, 8.661, 17.643], [1.579, 4.887, 14.765], [1.289, 6.35, 12.535], [5.206, 3.097, 17.944], [9.15, 0.564, 15.322]]}, "run_times": ["melt and quench of 2 cells with the learned potential PET-MAD, 64 runs (172 atoms): 2,169 to 5,211 s each on 4 vCPUs (AMD EPYC, Intel Xeon).", "r²SCAN relaxation, 128 runs (172 atoms): 123 to 933 s each on 16 vCPUs (AMD EPYC, Intel Xeon).", "HSE06 single point, 4 runs (172 atoms): 501 to 856 s each on 16 vCPUs (AMD EPYC, Intel Xeon)."]}